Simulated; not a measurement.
{"formula": "KMgAsO4·6H2O", "space_group": "Pmn2_1", "property": "Bader charges", "method": {"name": "r²SCAN+rVV10, with Bader's analysis of the density", "program": "our DFT code", "known_error": "In our tests on over 100 crystals, our DFT code's and VASP's mean charges of an element differed by 0.01 e in the median, and by about 0.3 e at most, in perchlorates, where our DFT code's match a calculation with all the electrons."}, "notes": ["Sites are numbered by element in the order of the structure's list, and are given only where an element's atoms differ by 0.05 e or more.", "A Bader charge is not an oxidation state: in a salt it's usually smaller, and in an alloy it also counts how the atoms share the space.", "Our own script averages the atoms' charges, and gives any maximum of the density on a bond between two like atoms of a non-metal or metalloid to those atoms.", "The remaining notes are on the crystal's structure and ground state.", "The gap in r²SCAN+rVV10 is typically 20 to 30% too narrow, by our tests."], "structure": {"cell": {"a": 7.19, "b": 6.21, "c": 10.773}, "sites": [["K", "2a", 0, 0.0976, -0.0052], ["Mg", "2a", 0, 0.1382, 0.3254], ["H", "4b", 0.1016, 0.7937, 0.4681], ["H", "4b", 0.1113, 0.4905, 0.1968], ["H", "4b", 0.1812, 0.8937, 0.6961], ["H", "4b", 0.1846, 0.6647, 0.9147], ["H", "4b", 0.1899, 0.2905, 0.5293], ["H", "4b", 0.2446, 0.865, 0.2054], ["As", "2a", 0, 0.501, 0.7235], ["O", "2a", 0, 0.3975, 0.2067], ["O", "2a", 0, 0.505, 0.8803], ["O", "2a", 0, 0.7542, 0.6654], ["O", "2a", 0, 0.8305, 0.4134], ["O", "4b", 0.1928, 0.3741, 0.6712], ["O", "4b", 0.2042, 0.0182, 0.2107], ["O", "4b", 0.2138, 0.2377, 0.4431]], "relaxed_in": "r²SCAN+rVV10", "starting_structure": "a calculated one from the Materials Project"}, "values": {"mean_charges_e": {"K": 0.89, "Mg": 1.78, "H": 0.63, "As": 2.8, "O": -1.31}, "charges_of_unlike_sites_e": {"O1": -1.35, "O2": -1.27, "O3": -1.28, "O4": -1.21, "O5": -1.27, "O6": -1.36, "O7": -1.35}, "mean_basin_volumes_Å3": {"K": 22.2, "Mg": 4.7, "H": 1.8, "As": 8.0, "O": 18.2}}, "ground_state": {"method": "r²SCAN+rVV10", "program": "our DFT code", "energy_above_hull_meV_per_atom": 22, "magnetic_order": "none"}, "run_times": {"this_property": ["Our DFT code, r²SCAN+rVV10 single point with Bader charges (50 atoms, 90 k-points): 28 s on 16 vCPUs (AMD EPYC)."]}}